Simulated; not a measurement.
{"formula": "Ba2Cu2TeSeF2", "space_group": "P4mm", "property": "phonon spectrum", "method": {"name": "harmonic phonons by finite displacements in r²SCAN", "program": "Our DFT code for the forces and phonopy 4.13 for the interpolation, with our own scripts for the force constants and sums", "known_error": "In our tests of r²SCAN, 11 of 136 crystals with a measured structure had an imaginary mode, and in 7 crystals whose lowest mode was at 20i to 73i cm⁻¹, VASP's lay within 9 cm⁻¹ of it."}, "notes": ["The force constants are from frozen waves at 8 distinct wavevectors, on a superlattice that is at least 12 Å across.", "The LO–TO splitting is from Born charges and ε∞ found by perturbation theory in our DFT code with r²SCAN.", "The optical frequencies at Γ are without the shift of the longitudinal modes.", "The zone's boundary is listed only where a wave doubles the cell.", "The dispersion's lines are in the reciprocal axes of the conventional cell, and run from Γ up to the wave that doubles the primitive cell. A point with * is interpolated, which is least sure for the lowest branches, and can make a real mode imaginary. At ζ = 0 the longitudinal modes have their shift for that direction.", "A negative frequency is an imaginary one.", "The values leave out spin–orbit coupling.", "The remaining notes are on the crystal's structure and ground state.", "r²SCAN puts Cu's and Ag's filled d levels too high, so such a compound's gap is typically 0.6 to 1.1 eV too narrow, and can close.", "With spin–orbit coupling a gap in r²SCAN is usually too narrow, so it needn't be nearer the real one than the gap without."], "caution": "Some of these results are doubtful; see the notes after them.", "structure": {"cell": {"a": 4.319, "c": 9.325}, "sites": [["Ba", "1a", 0, 0, 0], ["Ba", "1b", 0.5, 0.5, 0.3269], ["Cu", "2c", 0.5, 0, 0.6851], ["Te", "1a", 0, 0, 0.5212], ["Se", "1b", 0.5, 0.5, 0.8331], ["F", "2c", 0.5, 0, 0.1657]], "relaxed_in": "r²SCAN", "starting_structure": "a calculated one from the Open Quantum Materials Database"}, "values": {"has_imaginary_modes": true, "most_imaginary_frequency_cm-1": -32, "most_imaginary_at": "Z", "highest_frequency_cm-1": 341, "optical_frequencies_at_gamma_cm-1": [-29, -29, 67, 67, 79, 88, 88, 99, 110, 110, 123, 130, 144, 144, 156, 202, 202, 204, 252, 252, 262], "highest_longitudinal_frequency_at_gamma_cm-1": 341, "frequencies_at_zone_boundary_cm-1": {"Z": [-32, -32, 39, 39, 52, 52, 53, 61, 89, 89, 99, 111, 111, 132, 144, 144, 144, 155, 202, 202, 204, 252, 252, 341], "X": [18, 39, 42, 48, 62, 74, 78, 82, 86, 93, 117, 125, 129, 136, 137, 139, 152, 158, 215, 218, 221, 234, 250, 259], "R": [18, 43, 46, 57, 65, 69, 72, 73, 77, 93, 117, 132, 132, 136, 137, 138, 151, 157, 215, 217, 221, 234, 251, 260], "M": [33, 36, 59, 70, 70, 80, 86, 94, 94, 105, 130, 130, 136, 136, 144, 147, 152, 152, 180, 194, 211, 211, 278, 290], "A": [33, 38, 59, 70, 70, 79, 85, 94, 94, 105, 127, 127, 142, 142, 145, 148, 149, 149, 180, 194, 211, 211, 278, 290]}, "dispersion_cm-1": {"(ζ, 0, 0)": {"ζ = 0": [-29, -28, 0, 0, 0, 67, 67, 79, 88, 88, 99, 110, 123, 130, 133, 144, 145, 156, 202, 204, 237, 252, 254, 262], "ζ = 1/8*": [-24, -19, 17, 29, 38, 66, 67, 72, 87, 98, 98, 111, 123, 129, 136, 144, 147, 153, 204, 205, 238, 250, 251, 261], "ζ = 1/4*": [-9, 29, 31, 48, 61, 63, 68, 73, 84, 96, 114, 115, 123, 128, 140, 141, 150, 153, 206, 209, 233, 246, 248, 261], "ζ = 3/8*": [15, 40, 40, 51, 59, 69, 71, 81, 90, 94, 116, 121, 127, 133, 138, 140, 152, 156, 210, 216, 224, 239, 250, 260], "ζ = 1/2": [18, 39, 42, 48, 62, 74, 78, 82, 86, 93, 117, 125, 129, 136, 137, 139, 152, 158, 215, 218, 221, 234, 250, 259]}, "(ζ, ζ, 0)": {"ζ = 0": [-29, -28, 0, 0, 0, 67, 67, 79, 88, 88, 99, 110, 123, 130, 133, 144, 145, 156, 202, 204, 237, 252, 254, 262], "ζ = 1/8*": [-19, 14, 33, 36, 45, 63, 68, 72, 95, 96, 97, 116, 122, 128, 138, 146, 147, 151, 200, 206, 240, 245, 250, 264], "ζ = 1/4": [17, 38, 44, 60, 60, 64, 81, 86, 95, 101, 112, 123, 125, 127, 143, 147, 149, 152, 194, 208, 225, 230, 263, 275], "ζ = 3/8*": [25, 33, 55, 67, 71, 75, 88, 88, 98, 101, 126, 130, 132, 134, 145, 146, 150, 151, 186, 203, 210, 218, 274, 285], "ζ = 1/2": [33, 36, 59, 70, 70, 80, 86, 94, 94, 105, 130, 130, 136, 136, 144, 147, 152, 152, 180, 194, 211, 211, 278, 290]}, "(0, 0, ζ)": {"ζ = 0": [-29, -29, 0, 0, 0, 67, 67, 88, 88, 91, 99, 110, 110, 124, 142, 144, 144, 158, 202, 202, 204, 252, 252, 341], "ζ = 1/8*": [-30, -30, 13, 13, 15, 65, 65, 88, 88, 88, 99, 110, 110, 125, 143, 144, 144, 157, 202, 202, 204, 252, 252, 341], "ζ = 1/4*": [-31, -31, 25, 25, 29, 61, 61, 80, 89, 89, 99, 110, 110, 129, 143, 144, 144, 156, 202, 202, 204, 252, 252, 341], "ζ = 3/8*": [-32, -32, 34, 34, 43, 56, 56, 70, 89, 89, 99, 111, 111, 131, 144, 144, 144, 155, 202, 202, 204, 252, 252, 341], "ζ = 1/2": [-32, -32, 39, 39, 52, 52, 53, 61, 89, 89, 99, 111, 111, 132, 144, 144, 144, 155, 202, 202, 204, 252, 252, 341]}}, "density_of_states": {"bin_width_cm-1": 20, "percent_of_modes": [3, 6, 7, 12, 12, 5, 15, 14, 0, 2, 9, 5, 4, 5, 1, 0, 0], "percent_imaginary": 1.2}, "mean_frequency_cm-1": null, "zero_point_energy_meV_per_atom": null, "vibrational_entropy_J_per_K_mol_atoms": null, "isochoric_heat_capacity_J_per_K_mol_atoms": null}, "ground_state": {"method": "r²SCAN", "program": "our DFT code", "energy_above_hull_meV_per_atom": 7, "magnetic_order": "none"}, "notes_on_the_results": {"notes": ["There are imaginary modes at 2 of the 8 wavevectors that were calculated. The lowest calculated mode is 32i cm⁻¹ at Z. It has 65% of its kinetic energy on Cu, 14% on Te and 12% on Se, and moves the atoms mostly perpendicular to c. Cu moves furthest. So the crystal would distort at 0 K, unless zero-point motion prevents it. Heat can make such a structure stable, which harmonic phonons can't show.", "The sums over the modes don't count as values, since they need every mode to be real. With every imaginary mode, which is 1.2% of all, taken as a real one of the same size, the sums over the zone give a mean frequency of 129 cm⁻¹, a zero-point energy of 24.1 meV per atom, and at 298 K an entropy of 42.1 and a heat capacity of 23.9 J/(K·mol of atoms). The lowest gap in the spectrum runs from 158 to 180 cm⁻¹."]}, "run_times": {"this_property": ["Our DFT code, r²SCAN single point, 13 runs (8 atoms, 128 k-points): 16 to 28 s each on 4 vCPUs (AMD EPYC), summing to 5.0 min.", "Our DFT code, r²SCAN single point, 44 runs: from 12 s (16 atoms, 64 k-points) to 32 s (32 atoms, 32 k-points) on 16 vCPUs (AMD EPYC), summing to 14 min.", "Our DFT code, r²SCAN DFPT permittivity and Born charges with their ground state (8 atoms, 128 k-points, 432-point k-mesh for the density and further k-points of its own for the field's response): 42 s on 16 vCPUs (AMD EPYC).", "phonopy, phonon spectrum and thermal properties from given force constants (8 atoms): 2 s on 4 vCPUs (Intel Xeon).", "phonopy, phonon density of states from given force constants (8 atoms): 1 s on 4 vCPUs (Intel Xeon).", "phonopy, phonon dispersion from given force constants (8 atoms): 1 s on 4 vCPUs (Intel Xeon).", "Together these used 4.2 vCPU-hours."]}}